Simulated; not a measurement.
{"formula": "Nb21S8", "space_group": "I4/m", "property": "surface energy and work function", "of": {"face": "(1 0 0)", "termination": "Nb, with S at 0.16 Å beneath it as cut"}, "method": {"name": "r²SCAN on a slab", "program": "dft", "known_error": "In our r²SCAN tests, work functions were 0.2 eV too low on average and up to 0.7 (37 faces of 16 crystals), and five elements' mean surface energies within 21% of measurement; compounds' are untested."}, "notes": ["The surface stress is rough: in our test on one face of a metal, it went from 0.8 to 1.9 N/m with the mesh and the thickness.", "The cut breaks 31.7 Nb–Nb (2.87 to 3.34 Å) and 14.1 Nb–S (2.48 to 2.82 Å) bonds per nm², for the two new faces together.", "The slab is bare and stoichiometric. A learned potential (PET-OMat) chose its cut and starting positions, from which r²SCAN relaxed it. A reconstruction may have been missed, and no other thickness was tried."], "structure": {"cell": {"a": 16.84, "c": 3.369}, "sites": [["Nb", "2a", 0, 0, 0], ["Nb", "8h", 0.0198, 0.2775, 0], ["Nb", "8h", 0.0816, 0.5497, 0], ["Nb", "8h", 0.1852, 0.3838, 0], ["Nb", "8h", 0.1909, 0.8015, 0], ["Nb", "8h", 0.3656, 0.4516, 0], ["S", "8h", 0.0643, 0.1371, 0], ["S", "8h", 0.2129, 0.6356, 0]], "relaxed_in": "r²SCAN", "starting_structure": "a calculated one from the Materials Project", "slab": {"atoms": 58, "thickness_A": 16.8, "surface_cell": {"a": 3.37, "b": 16.84, "gamma": 90.0}}}, "values": {"surface_energy_J_per_m2": 1.83, "work_function_eV": 3.8, "tensile_surface_stress_averaged_over_directions_N_per_m": 1.1, "outer_atoms_move_out_from_slab_middle_A": {"Nb": -0.21}}, "ground_state": {"method": "r²SCAN", "program": "dft", "energy_above_hull_meV_per_atom": 7, "magnetic_order": "none"}, "run_times": {"this_property": ["The learned potential PET-OMat, first guess at the structure, which DFT may not use (29 atoms): 12 s on 4 vCPUs (Intel Xeon).", "The learned potential PET-OMat, screening and relaxations of candidate slabs, 4 runs: from 39 s (at most 112 atoms, 1 face) to 2.3 min (at most 180 atoms, 1 face) on 16 vCPUs, summing to 5.8 min.", "r²SCAN relaxation in a fixed cell, 4 runs (cell with vacuum): from 64 s (29 atoms, 33 k-points, 7 steps) to 2.4 min (58 atoms, 22 k-points, 10 steps) on 16 vCPUs (AMD EPYC), summing to 6.8 min.", "r²SCAN single point, 8 runs: from 78 s (58 atoms, 51 k-points, cell with vacuum) to 4.5 min (58 atoms, 306 k-points) on 16 vCPUs (AMD EPYC), summing to 16 min.", "Together these used 7.6 vCPU-hours.", "These runs were for 4 cuts of its faces together."]}}